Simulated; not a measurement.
{"material": "amorphous Lu₀.₈Hf₀.₂O₁.₆ on Ge", "family": "amorphous insulators on silicon, germanium and other cubic channels", "design": {"channel": "Ge", "host": "Lu", "guest": "Hf", "share": 0.2, "nitrogen": 0}, "what": "one cell of amorphous Lu₀.₈Hf₀.₂O₁.₆", "formula": "Hf8Lu32O64", "method": "Quenched from the melt with the learned potential PET-MAD, which also gave the vibrations, and relaxed with its cell in r²SCAN (our DFT code). The gap with vibrations is from one snapshot, so its difference from the gap at rest is noisy. A gap is at Γ. It passes over one filled level for every 20 anions, and up to as many empty ones that are spread over fewer than ten atoms. The optical permittivity is from r²SCAN in VASP.", "check_against_measurements": {"summary": "This method failed its check, against internal photoemission from one group on 12 channels and photoemission from seven groups on silicon. Between channels, a change in the insulator's conduction edge over the channel's valence edge was 0.68 eV off (root mean square), where 0.5 was allowed and predicting no change gives 0.70. A change of insulator was 0.69 eV off for electrons, against 0.64, and 0.87 for holes, against 0.92. Without silica, both were about twice as far off as predicting no change. Against internal photoemission, the conduction edges of insulators other than silica lay 0.5 eV too low on silicon, on average, and 0.5 eV too high on germanium. Barriers for holes were 0.7 eV too high on average, and Al₂O₃'s and HfO₂'s on silicon 0.9 to 2.3 eV too high. Nine of the alloy channels weren't compared, SiGe among them. The channel's gap, which the barrier for electrons subtracts, is unchecked, as are the density, the permittivity and the bonds.", "properties": {}}, "caveats": ["By our own rule, a cell is partly crystallised if its cations' strongest Bragg peak is over half a perfect crystal's. Glassy ones have 0.15 to 0.4 of it, and some lie between.", "The hybrid's gaps of these glasses can miss those of real films by about 2 eV either way. Silica's is 9.9 eV against a measured 8.9 (Afanas'ev and Stesmans, 2000)."], "quench_ps": 14.1, "partly_crystallised": false, "density_g_cm3": 9.485, "optical_permittivity_zz": 3.855, "gap_ev": {"r2scan": 4.073, "hse06": 5.204, "dielectric_dependent_pbe0": 6.027, "dielectric_dependent_pbe0_with_vibrations": 5.792}, "cations": {"Hf": {"anions_around": 6.25, "median_bond_angstrom": 2.112}, "Lu": {"anions_around": 6.219, "median_bond_angstrom": 2.231}}, "largest_force_left_ev_angstrom": 0.028, "structure_from_learned_potential": {"lattice_angstrom": [[11.192, 0.0, 0.0], [0.0, 11.192, 0.0], [0.0, 0.0, 11.192]], "sites_fractional": [["O", 0.0677, 0.6334, 0.502], ["Lu", 0.959, 0.2569, 0.1252], ["Lu", 0.4407, 0.8247, 0.3341], ["O", 0.8224, 0.9001, 0.6381], ["Hf", 0.5175, 0.9625, 0.8324], ["O", 0.4237, 0.2964, 0.6875], ["O", 0.8148, 0.8495, 0.1236], ["Hf", 0.9889, 0.4955, 0.3826], ["O", 0.3536, 0.8648, 0.8312], ["O", 0.3787, 0.1733, 0.1744], ["Lu", 0.9453, 0.9715, 0.0403], ["O", 0.5075, 0.0559, 0.673], ["O", 0.2591, 0.8738, 0.3716], ["O", 0.4041, 0.0703, 0.9365], ["Lu", 0.6697, 0.732, 0.0677], ["Lu", 0.1927, 0.5075, 0.0015], ["O", 0.9597, 0.1755, 0.4306], ["O", 0.911, 0.1614, 0.947], ["Lu", 0.7905, 0.7639, 0.7894], ["O", 0.0339, 0.8695, 0.2001], ["O", 0.6262, 0.5847, 0.5754], ["Lu", 0.3228, 0.4584, 0.7353], ["O", 0.5133, 0.2144, 0.4776], ["Lu", 0.4406, 0.5013, 0.2017], ["O", 0.8619, 0.6559, 0.6438], ["O", 0.8535, 0.9098, 0.884], ["O", 0.3659, 0.8424, 0.1412], ["O", 0.3377, 0.6438, 0.2972], ["O", 0.0449, 0.9254, 0.4788], ["O", 0.6922, 0.3701, 0.811], ["Lu", 0.7395, 0.4488, 0.2227], ["Lu", 0.3944, 0.7413, 0.973], ["Lu", 0.2577, 0.5818, 0.454], ["O", 0.5994, 0.8239, 0.7338], ["O", 0.1454, 0.3901, 0.6845], ["O", 0.402, 0.5068, 0.5563], ["O", 0.6245, 0.7772, 0.25], ["Lu", 0.8537, 0.0656, 0.7727], ["O", 0.2148, 0.6928, 0.0292], ["Lu", 0.1179, 0.7655, 0.8668], ["Lu", 0.7721, 0.4768, 0.6664], ["O", 0.5579, 0.8096, 0.4952], ["O", 0.6597, 0.0919, 0.8517], ["O", 0.3557, 0.4429, 0.923], ["O", 0.4636, 0.604, 0.7926], ["Lu", 0.5365, 0.1964, 0.2899], ["Hf", 0.537, 0.41, 0.4696], ["O", 0.7177, 0.0587, 0.4113], ["Lu", 0.0388, 0.291, 0.8367], ["Lu", 0.5559, 0.475, 0.9214], ["Hf", 0.494, 0.6928, 0.6403], ["O", 0.0279, 0.4142, 0.0022], ["Lu", 0.0757, 0.2632, 0.5469], ["Lu", 0.2451, 0.28, 0.2852], ["O", 0.2489, 0.0314, 0.6622], ["Lu", 0.0385, 0.0454, 0.3224], ["O", 0.842, 0.8116, 0.3855], ["O", 0.1087, 0.9396, 0.9417], ["Lu", 0.3641, 0.1561, 0.5734], ["Lu", 0.0401, 0.5632, 0.6883], ["O", 0.9591, 0.667, 0.8924], ["O", 0.4181, 0.3654, 0.3382], ["O", 0.5114, 0.9961, 0.2987], ["O", 0.5141, 0.6162, 0.056], ["Lu", 0.4545, 0.0064, 0.1134], ["Lu", 0.1986, 0.7699, 0.2133], ["O", 0.9983, 0.1705, 0.7004], ["O", 0.7185, 0.6081, 0.8935], ["Hf", 0.9084, 0.7312, 0.2326], ["O", 0.6315, 0.1041, 0.1317], ["O", 0.8335, 0.5874, 0.3453], ["Lu", 0.7188, 0.9728, 0.2472], ["Hf", 0.8733, 0.5166, 0.9569], ["Lu", 0.7855, 0.2249, 0.4727], ["Hf", 0.5947, 0.2352, 0.7269], ["Lu", 0.2106, 0.88, 0.56], ["Lu", 0.6828, 0.2273, 0.9968], ["O", 0.2782, 0.4083, 0.1387], ["O", 0.5235, 0.2748, 0.9028], ["O", 0.5862, 0.5345, 0.336], ["O", 0.1877, 0.5882, 0.8098], ["Lu", 0.3609, 0.2641, 0.0022], ["O", 0.6639, 0.3477, 0.5848], ["O", 0.8861, 0.08, 0.1949], ["Lu", 0.6519, 0.9726, 0.565], ["O", 0.6782, 0.3176, 0.3442], ["O", 0.5693, 0.3807, 0.1106], ["O", 0.9206, 0.3801, 0.2652], ["O", 0.2206, 0.1791, 0.4504], ["Hf", 0.9434, 0.8008, 0.5459], ["O", 0.2032, 0.2218, 0.9021], ["O", 0.7349, 0.1379, 0.6406], ["O", 0.5557, 0.8683, 0.9865], ["O", 0.1122, 0.1749, 0.1983], ["Lu", 0.2352, 0.0403, 0.8486], ["O", 0.1525, 0.4181, 0.404], ["O", 0.9206, 0.4147, 0.5358], ["Lu", 0.6824, 0.6831, 0.4119], ["O", 0.3314, 0.7277, 0.5716], ["O", 0.0735, 0.7907, 0.6812], ["O", 0.8216, 0.6105, 0.1148], ["O", 0.92, 0.4477, 0.7915], ["O", 0.0577, 0.6301, 0.2552], ["O", 0.7996, 0.3719, 0.0514]]}, "structure_after_r2scan": {"lattice_angstrom": [[11.304, 0.016, 0.179], [0.016, 11.05, 0.013], [0.179, 0.013, 11.288]], "sites_fractional": [["O", 0.0649, 0.6312, 0.4993], ["Lu", 0.9623, 0.2572, 0.124], ["Lu", 0.4381, 0.8246, 0.3384], ["O", 0.8242, 0.9007, 0.638], ["Hf", 0.5223, 0.9624, 0.8338], ["O", 0.4254, 0.2974, 0.696], ["O", 0.8146, 0.8493, 0.1236], ["Hf", 0.9873, 0.4935, 0.3797], ["O", 0.3625, 0.8649, 0.8308], ["O", 0.3816, 0.175, 0.1744], ["Lu", 0.943, 0.9723, 0.0351], ["O", 0.5107, 0.0596, 0.6773], ["O", 0.2566, 0.8756, 0.3686], ["O", 0.4051, 0.0694, 0.9397], ["Lu", 0.6693, 0.7314, 0.0695], ["Lu", 0.1919, 0.5077, 0.0075], ["O", 0.96, 0.1712, 0.4333], ["O", 0.9153, 0.1605, 0.9451], ["Lu", 0.7887, 0.7639, 0.7889], ["O", 0.0327, 0.8684, 0.1972], ["O", 0.625, 0.5882, 0.5749], ["Lu", 0.3213, 0.4593, 0.7375], ["O", 0.5094, 0.2143, 0.4771], ["Lu", 0.4419, 0.5017, 0.2035], ["O", 0.8616, 0.6539, 0.6453], ["O", 0.8557, 0.909, 0.8816], ["O", 0.3672, 0.8412, 0.1424], ["O", 0.3338, 0.6425, 0.2994], ["O", 0.0443, 0.9241, 0.4766], ["O", 0.6924, 0.3739, 0.8109], ["Lu", 0.741, 0.4481, 0.2222], ["Lu", 0.3936, 0.7419, 0.9737], ["Lu", 0.2567, 0.5762, 0.4561], ["O", 0.6022, 0.8241, 0.7312], ["O", 0.1473, 0.3916, 0.6783], ["O", 0.4002, 0.506, 0.5581], ["O", 0.6238, 0.7781, 0.2513], ["Lu", 0.8547, 0.0662, 0.7696], ["O", 0.2128, 0.6966, 0.0283], ["Lu", 0.113, 0.7633, 0.8649], ["Lu", 0.7732, 0.4749, 0.6624], ["O", 0.5568, 0.8151, 0.4953], ["O", 0.6622, 0.0934, 0.8519], ["O", 0.3544, 0.4448, 0.9237], ["O", 0.4624, 0.6065, 0.792], ["Lu", 0.5347, 0.1979, 0.2903], ["Hf", 0.5359, 0.4096, 0.4694], ["O", 0.7172, 0.0589, 0.4111], ["Lu", 0.0425, 0.2892, 0.8354], ["Lu", 0.5529, 0.479, 0.9196], ["Hf", 0.4923, 0.6965, 0.6397], ["O", 0.0282, 0.4151, 0.9991], ["Lu", 0.074, 0.262, 0.5448], ["Lu", 0.2466, 0.2769, 0.2879], ["O", 0.2528, 0.0259, 0.6649], ["Lu", 0.0319, 0.0417, 0.3177], ["O", 0.8437, 0.81, 0.3859], ["O", 0.1086, 0.9392, 0.9398], ["Lu", 0.3648, 0.1603, 0.5816], ["Lu", 0.04, 0.564, 0.6896], ["O", 0.9556, 0.6657, 0.8864], ["O", 0.4163, 0.3666, 0.3408], ["O", 0.5101, 0.9966, 0.2977], ["O", 0.5115, 0.6183, 0.0569], ["Lu", 0.4587, 0.0053, 0.1136], ["Lu", 0.1984, 0.7702, 0.215], ["O", 0.0026, 0.1686, 0.701], ["O", 0.717, 0.6101, 0.8991], ["Hf", 0.9083, 0.73, 0.2303], ["O", 0.6338, 0.1041, 0.132], ["O", 0.8319, 0.5857, 0.344], ["Lu", 0.7169, 0.9731, 0.2482], ["Hf", 0.8713, 0.5145, 0.9537], ["Lu", 0.7859, 0.2274, 0.4701], ["Hf", 0.595, 0.2367, 0.7311], ["Lu", 0.2074, 0.8811, 0.5574], ["Lu", 0.6827, 0.2299, 0.9978], ["O", 0.28, 0.4094, 0.1413], ["O", 0.5246, 0.2766, 0.9071], ["O", 0.5835, 0.5376, 0.336], ["O", 0.1839, 0.5853, 0.8127], ["Lu", 0.3587, 0.2628, 0.0018], ["O", 0.6581, 0.3486, 0.5856], ["O", 0.8865, 0.0815, 0.1934], ["Lu", 0.6557, 0.9736, 0.5681], ["O", 0.675, 0.3191, 0.3461], ["O", 0.575, 0.3833, 0.1114], ["O", 0.9178, 0.376, 0.2662], ["O", 0.2269, 0.1833, 0.4582], ["Hf", 0.9432, 0.7982, 0.5428], ["O", 0.2054, 0.2219, 0.8999], ["O", 0.7376, 0.1411, 0.6401], ["O", 0.5596, 0.8682, 0.9856], ["O", 0.1127, 0.1765, 0.2029], ["Lu", 0.2409, 0.0362, 0.8503], ["O", 0.1487, 0.4162, 0.4002], ["O", 0.9159, 0.4098, 0.5327], ["Lu", 0.6808, 0.6848, 0.4106], ["O", 0.3328, 0.7307, 0.5658], ["O", 0.0728, 0.7866, 0.6787], ["O", 0.8233, 0.6093, 0.1136], ["O", 0.9193, 0.444, 0.7893], ["O", 0.0555, 0.627, 0.2512], ["O", 0.8043, 0.3685, 0.0522]]}, "run_times": ["r²SCAN and HSE06 on the channel's crystal in our DFT code (8 atoms): 44 s on 16 vCPUs (Intel Xeon).", "melt, quench and vibrations of the glass with PET-MAD, 6 runs (104 atoms): 2,492 to 2,646 s each on 4 vCPUs (AMD EPYC).", "r²SCAN relaxation of the glass in our DFT code, 6 runs (104 atoms): 141 to 782 s each on 16 vCPUs (AMD EPYC, Intel Xeon).", "levels of the glass in our DFT code, once with HSE06 and twice with dielectric-dependent PBE0, 6 runs (104 atoms): 577 to 1,160 s each on 16 vCPUs (AMD EPYC, Intel Xeon).", "melt and quench of the insulator on the channel with PET-MAD, 10 runs (221 atoms): 728 to 1,458 s each on 16 vCPUs (AMD EPYC, Intel Xeon).", "r²SCAN relaxation of the stack in our DFT code, 10 runs (221 atoms): 308 to 902 s each on 16 vCPUs (AMD EPYC, Intel Xeon)."]}